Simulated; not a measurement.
{"title": "Na dissolved in NbSi₂", "series": ["Guests in NbSi₂, between the sites", "Guests in NbSi₂, on the Nb site", "Guests in NbSi₂, on the Si site", "Na in silicides, between the sites", "Na in silicides, on a metal's site", "Na in silicides, on a non-metal's site"], "method": "Plane-wave PAW DFT in our DFT code, in a neutral periodic cell of the ideal crystal, of fixed size, at 0 K, with no zero-point energy or spin–orbit coupling. The learned potential PET-OMat-S 1.0 proposed starting structures, and gives none of the values. r²SCAN relaxed them with quicker settings: a 2×2×2 k-mesh, a smearing of 0.2 eV, coarser grids, larger cores for a host's late metals, and plane waves that fade out around 390 eV. r²SCAN's energies are single points at those structures, on a 5×5×5 mesh (interpolated from a coarser one) with that cutoff at 390 eV and a search for lower electronic and magnetic states, and are extrapolated from a smearing of 0.1 eV to none. PBEsol, RPBE and optB86b-vdW gave single points on the coarse mesh, with spin only where r²SCAN has moments and with those structures stretched to each one's own lattice, and take r²SCAN's correction for the mesh.", "definitions": "A solution energy is that of putting one guest atom in the crystal, and is positive where that costs energy. The guest comes from body-centred cubic Na. A removed host atom goes to a reservoir at either of two limits. Each is where the host meets that pure element (body-centred cubic Nb; diamond-cubic Si) or, if that comes first, where the other element's vacancies cost nothing. Each method has its own limits, which are named as in r²SCAN. These are outer bounds, which ignore antisites, the host's other compounds and any that the guest would form. A relaxation volume is by how much the defect would swell the crystal at a fixed shape (which the bulk modulus also assumes), from the cell's pressure. The strain energy is roughly what that swelling would take off the solution energy, and hasn't been taken off. A route's highest saddle includes the making of any vacancy, and so is its activation energy in equilibrium, along its easiest direction. Routes and sites that aren't listed aren't compared, and may be lower.", "known_errors": "These solution energies haven't been checked against measurements. Interstitials' barriers in compounds haven't been checked against measurements. In compounds, activation energies were on average 51% off the measured ones, and 9 of 10 were too high. That misses our mark for the values. In tests, a final mesh 1.6 times as dense moved 9 solution energies by 0.03 eV on average (0.9% of their size, and 0.06 eV at most). Cells of twice the size moved 15 solution energies by 0.05 eV on average (1.4% of their size, and 0.19 eV at most). VASP in our DFT code's place moved 9 solution energies by 0.01 eV on average (0.3% of their size, and 0.03 eV at most).", "host": {"name": "NbSi₂", "structure": "CrSi₂ type", "space_group": "P6_222 (180)", "r²SCAN lattice constants, Å": [4.795, 4.795, 6.582], "r²SCAN bulk modulus, GPa": 185, "supercell": "162 sites, at least 13.16 Å from their images", "formation energy, eV per atom": {"r²SCAN": -0.54, "PBEsol": -0.66, "RPBE": -0.53, "optB86b-vdW": -0.53}, "r²SCAN mean Bader charges, e": {"Nb": 0.9, "Si": -0.45}, "r²SCAN chemical potentials, in eV from the pure elements'": {"Nb-rich": {"Nb": 0.0, "Si": -0.8}, "Si-rich": {"Nb": -1.61, "Si": 0.0}}}, "sites": {"on the Nb site": {"solution energy, eV": {"against pure Nb": {"r²SCAN": 4.26, "PBEsol": 4.17, "RPBE": 4.14, "optB86b-vdW": 3.91}, "Nb-rich": {"r²SCAN": 4.26, "PBEsol": 4.17, "RPBE": 4.14, "optB86b-vdW": 3.91}, "Si-rich": {"r²SCAN": 2.65, "PBEsol": 2.19, "RPBE": 2.56, "optB86b-vdW": 2.32}}, "agreement": "r²SCAN, PBEsol, RPBE and optB86b-vdW put its value against pure Nb from 3.91 to 4.26 eV, a spread of 8% of r²SCAN's value.", "in r²SCAN": {"guest's nearest atoms' distances, Å": {"Si": [2.64, 2.64, 2.64, 2.64, 2.77, 2.77, 2.77, 2.77, 2.9, 2.9], "Nb": [3.26, 3.26, 3.26, 3.27]}, "guest's Bader charge, e": 0.76, "guest's Bader volume, Å³": 6.5, "guest's moment, μB": 0.0, "relaxation volume, Å³": 5.1, "those distances in the perfect crystal, Å": {"Si": [2.61, 2.61, 2.61, 2.61, 2.74, 2.74, 2.74, 2.74, 2.84, 2.84], "Nb": [3.25, 3.25, 3.25, 3.25]}, "guest's distance from the site, Å": 0.0, "largest move of a host atom, Å": 0.09, "strain energy of the fixed cell, eV": 0.01, "atoms around the guest (x y z from it, Å)": "Si 1.20 0.66 2.25; Si -1.20 -0.67 2.25; Si 1.20 -0.67 -2.25; Si -1.20 0.66 -2.25; Si 2.43 -1.32 0.02; Si -2.43 1.32 0.02; Si -2.43 -1.33 -0.02; Si 2.43 1.33 -0.02; Si 0.00 2.90 0.00; Si 0.00 -2.90 0.00; Nb 1.20 2.08 -2.21; Nb -1.20 -2.08 -2.21; Nb -1.20 2.08 2.21; Nb 1.20 -2.08 2.21"}}, "on the Si site": {"solution energy, eV": {"against pure Si": {"r²SCAN": 3.19, "PBEsol": 3.54, "RPBE": 3.29, "optB86b-vdW": 3.12}, "Nb-rich": {"r²SCAN": 2.38, "PBEsol": 2.55, "RPBE": 2.5, "optB86b-vdW": 2.32}, "Si-rich": {"r²SCAN": 3.19, "PBEsol": 3.54, "RPBE": 3.29, "optB86b-vdW": 3.12}}, "agreement": "r²SCAN, PBEsol, RPBE and optB86b-vdW put its value against pure Si from 3.12 to 3.54 eV, a spread of 13% of r²SCAN's value.", "in r²SCAN": {"guest's nearest atoms' distances, Å": {"Si": [2.65, 2.65, 2.76, 2.77, 2.77, 3.12, 3.12, 3.23, 3.23], "Nb": [2.73, 2.73, 2.84, 2.84, 2.91]}, "guest's Bader charge, e": 0.72, "guest's Bader volume, Å³": 6.5, "guest's moment, μB": 0.0, "relaxation volume, Å³": 8.2, "those distances in the perfect crystal, Å": {"Si": [2.56, 2.56, 2.63, 2.84, 2.84, 3.16, 3.16], "Nb": [2.61, 2.61, 2.74, 2.74, 2.84]}, "guest's distance from the site, Å": 0.05, "largest move of a host atom, Å": 0.13, "strain energy of the fixed cell, eV": 0.02, "atoms around the guest (x y z from it, Å)": "Si -1.22 0.66 2.25; Si -0.04 -1.39 -2.25; Nb 1.26 -0.72 2.31; Nb 0.01 1.45 -2.31; Si -2.39 -1.38 0.00; Si 0.08 2.77 -0.03; Si 2.44 -1.32 0.03; Nb -2.45 1.44 0.02; Nb 0.02 -2.84 -0.02; Nb 2.52 1.46 0.00; Si -1.15 -1.95 2.14; Si -2.27 -0.02 -2.14; Si 2.40 -0.01 -2.16; Si 1.19 2.08 2.17"}}, "added, as an interstitial": {"solution energy, eV": {"r²SCAN": 5.97, "PBEsol": 6.28, "RPBE": 6.1, "optB86b-vdW": 5.88}, "agreement": "r²SCAN, PBEsol, RPBE and optB86b-vdW put it from 5.88 to 6.28 eV, a spread of 7% of r²SCAN's value.", "in r²SCAN": {"form": "The guest is on a site of Si, 0.53 Å from its centre. An atom of Si (2.3 Å from the guest) lies off the sites, 2.2 Å from an atom of Si.", "guest's nearest atoms' distances, Å": {"Si": [2.33, 2.62, 2.63, 2.67, 2.83], "Nb": [2.53, 2.59, 2.85, 3.01]}, "guest's moment, μB": 0.0, "relaxation volume, Å³": 23.9, "atoms around the guest (x y z from it, Å)": "Si 1.60 -0.98 -1.39; Nb 0.40 1.33 2.12; Nb -2.22 1.33 -0.26; Si 0.45 -1.61 2.02; Si -2.13 -1.51 -0.30; Si 0.29 2.65 -0.21; Si -2.06 -0.16 1.93; Nb -0.85 -0.93 -2.55; Nb 0.36 -2.98 -0.25; Nb 2.82 1.22 -0.24; Si -0.83 1.92 -2.42; Si 1.74 0.82 -2.66; Si 2.63 -0.15 2.00", "strain energy of the fixed cell, eV": 0.14}}}, "compared": {"Nb-rich": {"lowest of these sites": {"r²SCAN": "Si site", "PBEsol": "Si site", "RPBE": "Si site", "optB86b-vdW": "Si site"}, "each route's highest saddle over the guest on its lowest site, eV": {"as an interstitial": {"r²SCAN": 4.27, "PBEsol": 4.39, "RPBE": 4.2, "optB86b-vdW": 4.21}, "by Si vacancies": {"r²SCAN": 2.39, "PBEsol": 2.55, "RPBE": 2.21, "optB86b-vdW": 2.36}}, "lowest of these routes": {"r²SCAN": "by Si vacancies", "PBEsol": "by Si vacancies", "RPBE": "by Si vacancies", "optB86b-vdW": "by Si vacancies"}}, "Si-rich": {"lowest of these sites": {"r²SCAN": "Nb site", "PBEsol": "Nb site", "RPBE": "Nb site", "optB86b-vdW": "Nb site"}, "each route's highest saddle over the guest on its lowest site, eV": {"as an interstitial": {"r²SCAN": 4.01, "PBEsol": 4.75, "RPBE": 4.14, "optB86b-vdW": 4.21}, "by Si vacancies": {"r²SCAN": 3.73, "PBEsol": 4.89, "RPBE": 3.74, "optB86b-vdW": 3.96}}, "lowest of these routes": {"r²SCAN": "by Si vacancies", "PBEsol": "as an interstitial", "RPBE": "by Si vacancies", "optB86b-vdW": "by Si vacancies"}}}, "run_times": ["r²SCAN relaxation of the perfect supercell, in our DFT code (162 atoms): 75 s on 16 vCPUs (AMD EPYC).", "r²SCAN single points at the full cutoff, on the fine mesh with a search for lower electronic states, and on the coarse mesh, in our DFT code, 10 runs (162 to 163 atoms): 30 to 54 s each on one H100.", "single points in PBEsol, RPBE, optB86b-vdW, in our DFT code, 4 runs (162 to 163 atoms): 10 to 49 s each on one H100.", "relaxations of a reference crystal or molecule in each functional, in our DFT code, 8 runs (1 to 9 atoms): 5 to 38 s each on 8 vCPUs (AMD EPYC).", "a search for single sites' forms with the learned potential PET-OMat-S 1.0, which only proposes structures, 2 runs (162 atoms): 48 to 57 s each on 4 vCPUs (AMD EPYC).", "r²SCAN relaxations of one site, in our DFT code, 2 runs (162 atoms): 140 to 168 s each on 8 vCPUs (AMD EPYC 9755, Intel Xeon 6975P-C).", "a search for forms and paths with the learned potential PET-OMat-S 1.0, which only proposes structures (163 atoms): 1,078 s on 8 vCPUs (Intel Xeon).", "a stretch of the search for the lowest path, which is many r²SCAN relaxations and elastic bands, in our DFT code (163 atoms): 520 s on one H100."]}